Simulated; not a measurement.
{"formula": "Ca3WO6", "space_group": "P2_1/c", "property": "the formation energy and the cohesive energy", "method": {"name": "the RPA on formation and cohesion, starting from the crystal as relaxed in r²SCAN", "program": "VASP 6.6.1", "as_run": ["VASP calculated the energy by the RPA, with exact exchange, on r²SCAN's orbitals, for the structure that r²SCAN relaxed, and moved no atom."], "by_quantity": ["formation energy, cohesive energy: RPA"], "in_general": "Exact exchange plus correlation in the random-phase approximation (RPA), on r²SCAN's orbitals, for the relaxed crystal, its elements and most free atoms, without vibrations. It takes metals and magnets. In our tests it missed 41 measured formation enthalpies by 0.05 eV per atom on average, and r²SCAN by 0.07. Twelve light insulators' cohesive energies were 0.1 to 0.4 eV per atom below the measurements in Goldzak et al. (2022). VASP gives the exchange and correlation energies. In a second check, our DFT code repeats them for the crystal and most elements, but no free atom. Our own scripts combine and extrapolate runs with several cutoffs, k-meshes, boxes and frozen cores.", "caveats": ["The error is judged from the changes with the k-mesh and from tests against a second program. The cohesive energy's error also has an allowance for the free atoms, which is largest, and partly a guess, for an open d shell. Both errors leave out the RPA's own error.", "The RPA's orbitals, r²SCAN's and not PBEsol's, were chosen here partly because they matched measured energies and volumes slightly better, in tests that may have included this crystal."]}, "notes": ["VASP calculated the energy by the RPA, with exact exchange, on r²SCAN's orbitals, for the structure that r²SCAN relaxed, and moved no atom.", "The error is judged from the changes with the k-mesh and from tests against a second program. The cohesive energy's error also has an allowance for the free atoms, which is largest, and partly a guess, for an open d shell. Both errors leave out the RPA's own error. The calculations went as far as 18 k-points for Ca₃WO₆, with reduced cutoffs on the finest mesh."], "structure": {"cell": {"a": 5.527, "b": 5.814, "c": 9.693, "beta": 124.47}, "sites": [["Ca", "2a", 0, 0, 0], ["Ca", "4e", 0.2265, 0.0586, 0.7431], ["W", "2d", 0.5, 0, 0.5], ["O", "4e", 0.1658, 0.1755, 0.4496], ["O", "4e", 0.2609, 0.7251, 0.4279], ["O", "4e", 0.3912, 0.0545, 0.2753]], "relaxed_in": "r²SCAN", "starting_structure": "a measured one from the Crystallography Open Database"}, "values": {"formation_energy_by_the_RPA_in_eV_per_atom": -3.01, "cohesive_energy_by_the_RPA_in_eV_per_atom": 5.79}, "notes_on_the_results": {"notes": ["Formation energy by the RPA: −3.01 ± 0.03 eV per atom, from fcc Ca (space group Fm-3m), bcc W (space group Im-3m) and O₂ molecules, whose energies were found beforehand. Solid Ca and W are as r²SCAN+rVV10 relaxed them.", "r²SCAN itself gives a formation energy of −3.059 eV per atom.", "Cohesive energy by the RPA: 5.79 ± 0.05 eV per atom, from free atoms, without zero-point motion. For comparison, it gives 1.56 for fcc Ca, 8.43 for bcc W and 2.46 for O₂ molecules, in eV per atom.", "r²SCAN itself gives a cohesive energy of 6.19 eV per atom. On the same structure as the RPA, exact exchange alone gives 3.4 eV per atom. All of these leave out spin–orbit coupling, which lowers a free atom of W, whose shell is open. That alone would make a measured cohesive energy lower, by up to about 0.04 eV per atom."], "on_the_method": {"uncertainty_of_the_calculation": {"formation energy": "0.03 eV per atom", "cohesive energy": "0.05 eV per atom"}}}, "run_times": {"this_calculation": ["Choice of k-meshes: 2 s on 4 vCPUs (Intel Xeon).", "VASP, r²SCAN ground state, 4 runs (20 atoms): from 36 s (4 k-points) to 9.1 min (6×6×6 k-mesh) on 16 vCPUs (AMD EPYC), summing to 13 min.", "VASP, RPA@r²SCAN total energy with its ground state (20 atoms, 4 k-points, 540 eV cutoff, all bands, 360 eV response cutoff): 4.0 h on 32 vCPUs (AMD EPYC).", "VASP, RPA@r²SCAN total energy at reduced cutoffs with its ground state (20 atoms, 4 k-points, 400 eV cutoff, bands to 220 eV, 150 eV response cutoff): 11 min on 16 vCPUs (AMD EPYC).", "VASP, RPA@r²SCAN total energy at reduced cutoffs with its ground state, 2 runs (20 atoms, 400 eV cutoff, bands to 220 eV, 150 eV response cutoff): 22 min (2×2×2 k-mesh) and 34 min (18 k-points) on 32 vCPUs.", "Together these used 163 vCPU-hours."]}}